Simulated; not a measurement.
{"formula": "NbMn4Ga", "space_group": "F-43m", "property": "Bader charges", "method": {"name": "r²SCAN, with Bader's analysis of the density", "program": "our DFT code", "known_error": "In our tests on over 100 crystals, our DFT code's and VASP's mean charges of an element differed by 0.01 e in the median, and by about 0.3 e at most, in perchlorates, where our DFT code's match a calculation with all the electrons."}, "notes": ["A Bader charge is not an oxidation state: in a salt it's usually smaller, and in an alloy it also counts how the atoms share the space.", "Our own script averages the atoms' charges, and gives any maximum of the density on a bond between two like atoms of a non-metal or metalloid to those atoms.", "Electrons between the atoms, as in an electride, count as an atom's unless the density has a maximum there.", "The remaining notes are on the crystal's structure and ground state.", "r²SCAN can give a metal moments that are too large, or that the real one lacks, and can choose the wrong order."], "caution": "The crystal's structure or ground state is in some doubt; see the notes after the results.", "values": {"mean_charges_e": {"Nb": 0.83, "Mn": -0.17, "Ga": -0.14}, "mean_basin_volumes_Å3": {"Nb": 15.2, "Mn": 12.6, "Ga": 15.2}}, "structure": {"cell": {"a": 6.862}, "sites": [["Nb", "4a", 0, 0, 0], ["Mn", "16e", 0.6236, 0.6236, 0.6236], ["Ga", "4c", 0.25, 0.25, 0.25]], "relaxed_in": "r²SCAN", "starting_structure": "a calculated one from the Alexandria database"}, "ground_state": {"method": "r²SCAN", "program": "our DFT code", "energy_above_hull_meV_per_atom": 163, "magnetic_order": "antiferromagnetic"}, "notes_on_the_results": {"notes": ["The remaining notes are on the crystal's structure and ground state.", "In its magnetic order, a distortion strains the crystal by up to 0.5% and shifts atoms by up to 0.04 Å, which is averaged out in the structure that is given."]}, "run_times": {"this_property": ["Our DFT code, r²SCAN single point with Bader charges (12 atoms, 490 k-points, spin-polarised): 39 s on 16 vCPUs (AMD EPYC)."]}}